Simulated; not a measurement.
{"formula": "Sb2AsS2", "space_group": "C2/m", "property": "shifts of the vibrations at Γ with pressure", "method": {"name": "harmonic modes at Γ, from force constants by displacements in r²SCAN+rVV10, in cells with 1% less and more volume, with the shape and atoms relaxed", "program": "The DFT code, with our own scripts for the modes and their slopes", "known_error": "In our tests on 14 insulators without moments, half of 62 measured slopes, all under 10 cm⁻¹ per GPa, were met within 0.4, and nine in ten within 1.1."}, "notes": ["A Grüneisen parameter is −d ln ν/d ln V, and a slope is that times the frequency over the bulk modulus, both at zero pressure and 0 K.", "Under 50 cm⁻¹ neither a Grüneisen parameter nor a slope counts as a value, since a small error in the forces can change them much.", "In our tests, two codes' Grüneisen parameters differed by up to 0.15 for lines above 170 cm⁻¹, and mostly by up to 0.4 for those from 90 to 150, and none under 90 was compared. For a line near 90 cm⁻¹ that pressure softens fast, they were −5.9 and −4.4.", "Polar modes are taken at their transverse frequencies.", "The cell's angles change too, so the axes' changes needn't add up to the volume's.", "Wavevectors q are in the reciprocal axes of the conventional cell.", "The values leave out spin–orbit coupling."], "caution": "Some of these results are doubtful; see the notes after them.", "structure": {"cell": {"a": 10.886, "b": 3.95, "c": 12.748, "beta": 116.45}, "sites": [["Sb", "4i", 0.0499, 0, 0.3301], ["Sb", "4i", 0.1909, 0, 0.1011], ["As", "4i", 0.3949, 0, 0.5117], ["S", "4i", 0.2037, 0, 0.737], ["S", "4i", 0.3996, 0, 0.0748]], "relaxed_in": "r²SCAN+rVV10", "starting_structure": "a measured one from the Crystallography Open Database"}, "values": {"highest_mode_slope_cm-1_per_GPa": 1.8, "highest_mode_gruneisen_parameter": 0.17, "least_gruneisen_parameter_of_modes_from_50_cm-1": -0.26, "modes": [{"frequency_cm-1": 26, "symmetry": "Au", "allowed_in": "infrared", "gruneisen_parameter": null, "slope_cm-1_per_GPa": null, "kinetic_energy_and_motion": "Sb 85%"}, {"frequency_cm-1": 29, "symmetry": "Bg", "allowed_in": "Raman", "gruneisen_parameter": null, "slope_cm-1_per_GPa": null, "kinetic_energy_and_motion": "Sb 98%"}, {"frequency_cm-1": 50, "symmetry": "Ag", "allowed_in": "Raman", "gruneisen_parameter": null, "slope_cm-1_per_GPa": null, "kinetic_energy_and_motion": "Sb 79%, S 15%"}, {"frequency_cm-1": 51, "symmetry": "Bu", "allowed_in": "infrared", "gruneisen_parameter": 2.4, "slope_cm-1_per_GPa": 4.0, "kinetic_energy_and_motion": "Sb 61%, As 27%"}, {"frequency_cm-1": 64, "symmetry": "Bg", "allowed_in": "Raman", "gruneisen_parameter": 0.2, "slope_cm-1_per_GPa": 0.4, "kinetic_energy_and_motion": "Sb 71%, As 28%"}, {"frequency_cm-1": 85, "symmetry": "Bu", "allowed_in": "infrared", "gruneisen_parameter": 0.4, "slope_cm-1_per_GPa": 1.1, "kinetic_energy_and_motion": "Sb 67%, S 28%"}, {"frequency_cm-1": 95, "symmetry": "Ag", "allowed_in": "Raman", "gruneisen_parameter": 0.5, "slope_cm-1_per_GPa": 1.4, "kinetic_energy_and_motion": "Sb 71%, As 23%"}, {"frequency_cm-1": 97, "symmetry": "Bu", "allowed_in": "infrared", "gruneisen_parameter": 0.6, "slope_cm-1_per_GPa": 1.9, "kinetic_energy_and_motion": "As 65%, Sb 31%"}, {"frequency_cm-1": 101, "symmetry": "Ag", "allowed_in": "Raman", "gruneisen_parameter": 0.5, "slope_cm-1_per_GPa": 1.5, "kinetic_energy_and_motion": "Sb 85%"}, {"frequency_cm-1": 109, "symmetry": "Au", "allowed_in": "infrared", "gruneisen_parameter": 1.7, "slope_cm-1_per_GPa": 6.0, "kinetic_energy_and_motion": "S 83%; stretches Sb–S"}, {"frequency_cm-1": 124, "symmetry": "Ag", "allowed_in": "Raman", "gruneisen_parameter": -0.1, "slope_cm-1_per_GPa": -0.2, "kinetic_energy_and_motion": "Sb 83%, S 16%"}, {"frequency_cm-1": 178, "symmetry": "Bg", "allowed_in": "Raman", "gruneisen_parameter": 0.91, "slope_cm-1_per_GPa": 5.2, "kinetic_energy_and_motion": "S 98%; stretches Sb–S"}, {"frequency_cm-1": 187, "symmetry": "Au", "allowed_in": "infrared", "gruneisen_parameter": 0.53, "slope_cm-1_per_GPa": 3.2, "kinetic_energy_and_motion": "As 62%, Sb 38%"}, {"frequency_cm-1": 189, "symmetry": "Ag", "allowed_in": "Raman", "gruneisen_parameter": 0.38, "slope_cm-1_per_GPa": 2.3, "kinetic_energy_and_motion": "S 94%; stretches Sb–S"}, {"frequency_cm-1": 196, "symmetry": "Bg", "allowed_in": "Raman", "gruneisen_parameter": 0.42, "slope_cm-1_per_GPa": 2.7, "kinetic_energy_and_motion": "As 62%, Sb 24%"}, {"frequency_cm-1": 200, "symmetry": "Bu", "allowed_in": "infrared", "gruneisen_parameter": 0.12, "slope_cm-1_per_GPa": 0.8, "kinetic_energy_and_motion": "S 48%, Sb 38%; stretches Sb–S"}, {"frequency_cm-1": 202, "symmetry": "Au", "allowed_in": "infrared", "gruneisen_parameter": 0.83, "slope_cm-1_per_GPa": 5.4, "kinetic_energy_and_motion": "S 100%; stretches Sb–S"}, {"frequency_cm-1": 208, "symmetry": "Bg", "allowed_in": "Raman", "gruneisen_parameter": 0.75, "slope_cm-1_per_GPa": 5.0, "kinetic_energy_and_motion": "S 85%; stretches Sb–S"}, {"frequency_cm-1": 210, "symmetry": "Ag", "allowed_in": "Raman", "gruneisen_parameter": 0.36, "slope_cm-1_per_GPa": 2.4, "kinetic_energy_and_motion": "As 69%, Sb 31%"}, {"frequency_cm-1": 213, "symmetry": "Bu", "allowed_in": "infrared", "gruneisen_parameter": 0.45, "slope_cm-1_per_GPa": 3.1, "kinetic_energy_and_motion": "As 43%, Sb 32%, S 25%"}, {"frequency_cm-1": 222, "symmetry": "Bu", "allowed_in": "infrared", "gruneisen_parameter": 0.37, "slope_cm-1_per_GPa": 2.6, "kinetic_energy_and_motion": "S 84%; stretches Sb–S"}, {"frequency_cm-1": 233, "symmetry": "Ag", "allowed_in": "Raman", "gruneisen_parameter": 0.63, "slope_cm-1_per_GPa": 4.7, "kinetic_energy_and_motion": "S 69%, Sb 17%; stretches Sb–S"}, {"frequency_cm-1": 261, "symmetry": "Ag", "allowed_in": "Raman", "gruneisen_parameter": 0.43, "slope_cm-1_per_GPa": 3.6, "kinetic_energy_and_motion": "As 82%; stretches As–As"}, {"frequency_cm-1": 285, "symmetry": "Bu", "allowed_in": "infrared", "gruneisen_parameter": -0.03, "slope_cm-1_per_GPa": -0.2, "kinetic_energy_and_motion": "S 86%; stretches Sb–S"}, {"frequency_cm-1": 305, "symmetry": "Ag", "allowed_in": "Raman", "gruneisen_parameter": -0.17, "slope_cm-1_per_GPa": -1.7, "kinetic_energy_and_motion": "S 88%; stretches Sb–S"}, {"frequency_cm-1": 325, "symmetry": "Bu", "allowed_in": "infrared", "gruneisen_parameter": -0.26, "slope_cm-1_per_GPa": -2.7, "kinetic_energy_and_motion": "S 80%, Sb 20%; stretches Sb–S"}, {"frequency_cm-1": 328, "symmetry": "Ag", "allowed_in": "Raman", "gruneisen_parameter": 0.17, "slope_cm-1_per_GPa": 1.8, "kinetic_energy_and_motion": "S 89%; stretches Sb–S"}], "bulk_modulus_GPa": 31, "percent_change_of_axes_for_1_percent_of_volume": {"a": 0.46, "b": 0.08, "c": 0.41}}, "ground_state": {"method": "r²SCAN+rVV10", "program": "dft", "energy_above_hull_meV_per_atom": 0, "magnetic_order": "none"}, "notes_on_the_results": {"notes": ["Its harmonic spectrum, by frozen waves, has a mode of 20i cm⁻¹ at q = (1/2, 1/2, 1/2), so the crystal may distort at 0 K, and all of this is for the undistorted structure.", "The remaining notes are on the crystal's structure and ground state.", "In r²SCAN+rVV10, a gap as narrow as this crystal's is often half the real one, or less."]}, "run_times": {"this_property": ["r²SCAN+rVV10 relaxation in a fixed cell, 7 runs (10 atoms, 180 k-points): from 11 s (1 step) to 27 s (7 steps) on 16 vCPUs (AMD EPYC), summing to 2.1 min.", "r²SCAN+rVV10 finite-difference Γ-point phonons with their ground state, 4 runs (10 atoms): from 1.7 min (180 k-points) to 6.4 min (735 k-points) on 16 vCPUs (AMD EPYC), summing to 20 min.", "Together these used 6.0 vCPU-hours."]}}